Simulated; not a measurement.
{"formula": "K2CdNpS4", "space_group": "P2/m", "property": "relaxed structure and formation energy", "method": {"name": "r²SCAN+rVV10", "program": "dft", "known_error": "On compounds of Pa to Cm in our tests, with or without rVV10, it missed over 50 measured formation enthalpies by 0.07 to 0.08 eV per atom and 147 volumes by 2.2% on average."}, "notes": ["A learned potential took the relaxation's first steps, and DFT finished it. No distortion of lower symmetry was looked for, except any that an order of spins or orbitals brings, so the crystal may be unstable against one.", "The values with spin–orbit coupling rest on a further run, with no atom moved and the spins started along c. All the others leave it out. With Pa to Cm we haven't tested the coupling's effect on the formation energy against measurement, and it can differ much between functionals and between programs.", "The hull is built from a list of measured and predicted phases of these elements, in the same method. Most of those were relaxed by a learned potential and then loosely by DFT, which in a few left the potential's cell as it was.", "In our tests the cohesive energies of Th to Cm missed by up to 1 eV per atom.", "A label such as K1 counts that element's sites, in the structure's order.", "The formation energy is relative to bcc K, hcp Cd, α-Np and orthorhombic S₈.", "Our list of phases has no other structure of this formula, so none was compared.", "A partly filled 5f shell has several states in r²SCAN, and a calculation can end in one that is up to 0.1 eV per atom above the lowest, with another gap and another ranking of the magnetic orders.", "The moments on neptunium are the spins alone, without the orbital moment, which opposes the spin and is usually as large or larger. The real moments on neptunium, and their order, may be quite different, or they may vanish.", "Neptunium has no stable isotope, so this crystal is radioactive.", "r²SCAN+rVV10 can choose the wrong magnetic order, or give one to a crystal that really has none."], "values": {"formation_energy_eV_per_atom": -1.503, "energy_above_hull_meV_per_atom": 20, "cohesive_energy_eV_per_atom": 4.05, "band_gap_eV": 1.26, "gap_is_direct": false, "least_direct_gap_eV": 1.4, "density_g_per_cm3": 4.59, "volume_Å3_per_atom": 25.13, "magnetic_order": "antiferromagnetic", "kind_of_order_is_decided_in_this_method": true, "net_moment_μB_per_formula_unit": 0.0, "formation_energy_with_spin_orbit_eV_per_atom": -1.498, "band_gap_with_spin_orbit_eV": 1.2, "dimensions_of_bonding": 3, "is_polar": false, "nearest_neighbours_Å": {"Np–S": 2.69, "Cd–S": 2.74, "K–S": 3.09}, "neighbours": {"K1": "6 S (4 at 3.15 and 2 at 3.23 Å) [KS₆ octahedron, angles 79 to 101°]", "K2": "6 S (2 at 3.09 and 4 at 3.16 Å) [KS₆ octahedron, angles 77 to 103°]", "Cd": "6 S (4 at 2.74 and 2 at 2.82 Å) [CdS₆ octahedron, angles 85 to 95°]", "Np": "6 S (2 at 2.69 and 4 at 2.73 Å) [NpS₆ octahedron, angles 85 to 95°]", "S1": "1 Np at 2.69 Å, 2 Cd at 2.74 Å and 3 K (2 at 3.16 and 1 at 3.23 Å)", "S2": "2 Np at 2.73 Å, 1 Cd at 2.82 Å and 3 K (1 at 3.09 and 2 at 3.15 Å)"}, "shortest_distances_of_other_pairs_Å": {"K–K": 3.97, "Cd–Np": 3.97}, "lowest_mixture_of_other_formulas": [{"formula": "K2NpS3", "space_group": "C2/m", "share_of_atoms": 0.75, "formation_energy_eV_per_atom": -1.769, "structure_is_from": "Alexandria"}, {"formula": "CdS", "space_group": "P6_3mc", "share_of_atoms": 0.25, "formation_energy_eV_per_atom": -0.786, "structure_is_from": "the Materials Project"}], "energy_above_that_mixture_meV_per_atom": 20}, "structure": {"cell": {"a": 6.836, "b": 4.042, "c": 7.67, "beta": 108.44}, "sites": [["K", "1a", 0, 0, 0], ["K", "1e", 0.5, 0.5, 0], ["Cd", "1f", 0, 0.5, 0.5], ["Np", "1g", 0.5, 0, 0.5], ["S", "2m", 0.2389, 0, 0.6984], ["S", "2n", 0.2739, 0.5, 0.2911]], "relaxed_in": "r²SCAN+rVV10", "before_relaxation": {"source": "a calculated one from the Alexandria database", "space_group": "P2/m", "cell": {"a": 6.975, "b": 4.052, "c": 7.747, "beta": 108.89}, "sites": [["K", "1a", 0, 0, 0], ["K", "1e", 0.5, 0.5, 0], ["Cd", "1f", 0, 0.5, 0.5], ["Np", "1g", 0.5, 0, 0.5], ["S", "2m", 0.2386, 0, 0.6935], ["S", "2n", 0.283, 0.5, 0.2934]]}}, "notes_on_the_results": {"notes": ["Through its 6 S, Cd shares edges with 2 Cd and 4 Np. Through its 6 S, Np shares edges with 4 Cd and 2 Np. That count leaves out K.", "Its gap is called direct or indirect in the zone of the magnetic cell, which is twice as large as the crystal's primitive cell and folds its bands. r²SCAN puts the filled 5f levels of neptunium too high and the empty ones too low, so the real gap may be much wider than r²SCAN's."]}, "run_times": {"relaxation_and_ground_state": ["The learned potential PET-OMat, first guess at the structure, which DFT may not use (8 atoms): 8 s on 4 vCPUs (AMD EPYC).", "r²SCAN+rVV10 single point, 6 runs (8 atoms): from 26 s (96 k-points, light settings) to 80 s (50 k-points, spin-polarised) on 4 vCPUs (Intel Xeon), summing to 5.5 min.", "r²SCAN+rVV10 single point, 10 runs (spin-polarised): from 15 s (16 atoms, 48 k-points, light settings) to 5.1 min (16 atoms, 120 k-points) on 16 vCPUs (Intel Xeon), summing to 11 min.", "r²SCAN+rVV10 relaxation, 2 runs (spin-polarised): 1.8 min (8 atoms, 96 k-points, 8 steps) and 1.9 min (16 atoms, 24 k-points, 5 steps) on 16 vCPUs (Intel Xeon).", "r²SCAN+rVV10 single point with band energies, 4 runs (16 atoms, spin-polarised): from 34 s (16 k-points, bands at 15 k-points) to 4.3 min (120 k-points, bands at 98 k-points) on 16 vCPUs, summing to 12 min.", "r²SCAN+rVV10+SOC single point with band energies (16 atoms, 16 k-points, bands at 15 k-points): 3.9 min on 16 vCPUs (Intel Xeon).", "Together these used 8.7 vCPU-hours."]}}